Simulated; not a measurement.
{"formula": "LiGeSe2", "space_group": "P-1", "property": "point defect", "of": {"defect": "Se vacancy", "site": ["Se", "2i", 0.2438, 0.0181, 0.7482]}, "method": {"name": "r²SCAN supercell at one k-point, searched from several starting structures in PBEsol, corrected for its size, and set against HSE06's band edges", "program": "VASP 6.6.1, with our DFT code for the band edges and the permittivity, and pydefect 0.10.1 for the correction", "known_error": "Seven anion vacancies' levels were 0.6 eV from measured ones on average; formation energies were 0.5 eV off for Schottky and Frenkel pairs, nearly all in halides, and a like calculation of neutral oxygen vacancies was 0.8 eV off."}, "notes": ["Only the nearest neighbours are listed, so longer bonds may be left out.", "The remaining notes are on the crystal's structure and ground state.", "The gap in r²SCAN is typically 20 to 30% too narrow, by our tests."], "caution": "Some of these results are doubtful; see the notes after them.", "values": {"host_band_gap_eV": 2.06, "stable_charges": [0], "further_charges_may_be_stable": true, "transition_levels": [], "formation_energy_with_fermi_level_at_valence_band_top_eV": {"0": 0.42, "-2": 4.56}, "formation_energy_with_fermi_level_in_mid_gap_eV": 0.42, "growth_for_these_energies": {"favours_the_defect": "most", "chemical_potentials_from_elements_at_0_K_eV": {"Se": -0.49}, "in_equilibrium_with": ["elemental Ge", "solid Li₄GeSe₄ (structure by analogy)"]}, "opposite_growth": {"chemical_potentials_from_elements_at_0_K_eV": {"Se": -0.45}, "in_equilibrium_with": ["solid GeSe₂ from the Materials Project", "solid Li₄GeSe₄ (structure by analogy)"], "adds_to_formation_energy_eV": 0.04}}, "structure": {"cell": {"a": 6.873, "b": 8.739, "c": 10.722, "alpha": 74.21, "beta": 76.09, "gamma": 68.93}, "sites": [["Li", "1a", 0, 0, 0], ["Li", "1f", 0.5, 0, 0.5], ["Li", "2i", 0.0093, 0.3525, 0.6913], ["Li", "2i", 0.4697, 0.3136, 0.176], ["Ge", "2i", 0.0405, 0.0275, 0.2948], ["Ge", "2i", 0.0521, 0.742, 0.5962], ["Ge", "2i", 0.0674, 0.616, 0.947], ["Se", "2i", 0.231, 0.3289, 0.4197], ["Se", "2i", 0.2391, 0.1417, 0.0957], ["Se", "2i", 0.2438, 0.0181, 0.7482], ["Se", "2i", 0.2605, 0.6643, 0.0712], ["Se", "2i", 0.2735, 0.5305, 0.7441], ["Se", "2i", 0.2945, 0.7849, 0.3965]], "relaxed_in": "r²SCAN", "starting_structure": "a measured one from the Crystallography Open Database"}, "ground_state": {"method": "r²SCAN", "program": "our DFT code", "energy_above_hull_meV_per_atom": 0, "magnetic_order": "none"}, "notes_on_the_results": {"notes": ["Charges from +2 to −2 were calculated, in a supercell of 72 atoms whose images lie 11.8 Å apart. There, at one mean-value k-point, away from Γ, VASP relaxed 18 defect structures with PBEsol, and then, with r²SCAN, the best at each charge that the defect held. A relaxation stops, often at its first step in the second functional, once it is predicted to gain under 4 meV more in the first or 8 meV in the second, and that gain is counted. One that runs out of steps may have up to 50 meV left. The size correction (after Kumagai and Oba) uses a static permittivity of 11 to 22 by axis. Of three sites it is on the one that is lowest at a charge of 0, by 0.03 and 0.84 eV in PBEsol. Its other charges were started only there, and on another site its levels may differ. Of the six sites that Se has, only three were calculated.", "Aligned by the mean electrostatic potential, HSE06's valence-band top lies 0.30 eV below r²SCAN's, and its conduction-band bottom 0.20 eV above r²SCAN's, whose gap is 1.56 eV with the supercell's settings. Unless it is said below, a deep level stays put while those edges move, so its depth changes by that edge's shift.", "No negative state was found to be stable in the gap (though the crossing (0/−2) lies only 0.01 eV inside the conduction band).", "At a charge of 0, its nearest Ge (at first 2.30 Å away) moves about 0.4 Å inwards, and its nearest Li (at first 2.76 Å away) moves about 0.25 Å outwards. At a charge of +2, one Ge atom nearby moves 1.2 Å away from the site, and then has 3 Se at 2.33 to 2.50 Å and 1 Ge at 2.35 Å.", "At a charge of −2 it or the atoms near it can rearrange, but the best such structure that was found misses being stable by 0.02 eV where it comes nearest: one Se atom nearby moves 1.1 Å, and then has 1 Ge at 2.29 Å, while one other Se atom moves 0.6 Å towards the site.", "The following capture's numbers are only for information, and aren't settled, since the energy of one of its two charges isn't. At a charge of +2 the defect can capture an electron from the conduction-band bottom, which frees 1.67 eV. The atoms then move, by 13.4 amu^½ Å in mass-weighted distance, and give 1.34 eV to phonons, so the emission peaks at 0.33 eV. Of that relaxation, 0.17 eV is the correction for the cell's size, mostly for the ions' polarisation beyond it. The motion and its forces are only those within the cell. By the forces that set off that motion, the phonons' mean energy is 11 meV, and so the Huang–Rhys factor is 120. That makes the band 0.29 eV wide at half its height in the cold, and 0.62 eV at 300 K. The two states' parabolas cross 0.02 eV up, which is the classical barrier to capture without light. Any error in HSE06's gap passes into these energies. This capture is at the level (+2/+1), 0.39 eV above the valence-band top and 1.67 eV below the conduction-band bottom. That isn't among the levels above, since the state at a charge of +1 misses being stable by 0.01 eV where it comes nearest. In that state, with one unpaired electron and 56% of the atoms' spin on two Ge and one Se, its nearest Ge (at first 2.30 Å away) moves about 0.1 Å inwards, and its nearest Li (at first 2.76 Å away) moves about 0.25 Å outwards.", "At a charge of +2, but for the move of the valence-band top to HSE06's, holes are bound hardly more deeply than in the perfect crystal, if at all, and may lie on the host. So that charge isn't counted. A separate search, for the crystal's doping limits, found this defect lower, with a formation energy at the valence-band top of 3.92 eV at a charge of −2, though perhaps on another site. So a stable charge or a level may be missing or wrong here. Whether a charge more positive than 0 is stable isn't known, since that turns on an energy that this method can't give.", "These numbers aren't settled, and are only for information. With the Fermi level at the valence-band top, the formation energy came out at −0.34 eV at a charge of +2 and 0.05 eV at +1. Counted from the valence-band top, the runs put the level (+2/0) at 0.38 eV."]}, "run_times": {"this_property": ["Our DFT code, r²SCAN single point (24 atoms, 18 k-points): 18 s on 4 vCPUs (AMD EPYC).", "Our DFT code, HSE06 single point with band energies (24 atoms, 18 k-points, bands at 4 k-points): 3.5 min on 32 vCPUs (AMD EPYC).", "Our DFT code, r²SCAN single point with band energies (24 atoms, 48 k-points, bands at 4 k-points): 17 s on 16 vCPUs (AMD EPYC).", "Our DFT code, r²SCAN DFPT Γ-point phonons, permittivity and Born charges with their ground state (24 atoms, 30 k-points, further k-points of its own for the field's response): 5.2 min on 16 vCPUs (AMD EPYC).", "Our DFT code, r²SCAN DFPT Γ-point phonons with their ground state (24 atoms, 120 k-points): 8.8 min on 16 vCPUs (AMD EPYC).", "pydefect, finite-size charge corrections, 17 runs: 2 to 4 s each on 4 vCPUs, summing to 48 s.", "Its runs, timed or not, include those on the perfect crystal, and any on an element, but not those behind its hull of competing phases."]}}